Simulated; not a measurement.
{"formula": "SrCaS2", "space_group": "R-3m", "property": "effective masses", "method": {"name": "r²SCAN+rVV10 without spin–orbit coupling or phonons, as the bare bands' conductivity masses, averaged over each edge's carriers at 300 K", "program": "The DFT code and BoltzTraP2 26.3.1", "known_error": "In our tests against HSE06 with spin–orbit coupling, r²SCAN's mean masses were 8% off for the electrons of 12 semiconductors and 13% off for the holes of nine, which were mostly too light."}, "notes": ["A carrier's mass is the harmonic mean over directions.", "The distance to the next band is the least at one k-point, among the states within 0.1 eV of the edge.", "Coordinates of k are in the reciprocal axes of the conventional cell.", "The remaining notes are on the crystal's structure and ground state.", "The gap in r²SCAN+rVV10 is typically 20 to 30% too narrow, by our tests."], "values": {"electron_mass_mₑ": 0.42, "electron_density_of_states_mass_mₑ": 1.0, "effective_density_of_conduction_states_at_300_K_per_cm3": 2.7e+19, "conduction_bottom_at": "zone-boundary point k = (0, 0.5, 1)", "distance_to_the_next_conduction_band_eV": 2.77, "hole_mass_mₑ": 0.91, "hole_masses_by_direction_mₑ": {"in the ab plane": 0.91, "along c": 0.92}, "hole_density_of_states_mass_mₑ": 1.4, "effective_density_of_valence_states_at_300_K_per_cm3": 4.1e+19, "valence_top_at": "Γ", "distance_to_the_next_valence_band_eV": 0.0}, "structure": {"cell": {"a": 4.133, "c": 20.271}, "sites": [["Sr", "3a", 0, 0, 0], ["Ca", "3b", 0, 0, 0.5], ["S", "6c", 0, 0, 0.2455]], "relaxed_in": "r²SCAN+rVV10", "starting_structure": "a calculated one from the Alexandria database"}, "ground_state": {"method": "r²SCAN+rVV10", "program": "dft", "energy_above_hull_meV_per_atom": 13, "magnetic_order": "none"}, "run_times": {"this_property": ["r²SCAN+rVV10 single point with band energies, 6 runs (4 atoms, 108 k-points): from 7 s (bands at 58 k-points) to 10 s (bands at 320 k-points) on 4 vCPUs (AMD EPYC), summing to 54 s.", "BoltzTraP2, band interpolation and Boltzmann transport (4 atoms, 4 bands, 730 irreducible k-points): 50 s on 4 vCPUs (AMD EPYC).", "Together these used 6.9 vCPU-minutes."]}}